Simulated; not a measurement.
{"series": "Guests as interstitials at the Σ5 (210)[001] symmetric tilt boundary of RuAl (CsCl type)", "what_changes": "the guest", "about": "These values are gathered from the members' own records, and the series may have further members that aren't given here. A pair of members is compared in the methods that have both. The methods disagree on it if two put it in opposite orders, each by more than any stated margin, and it's otherwise too close to tell if one is within that margin. Signs are counted likewise. A percentage is null where the mean size is within the margin. Agreement between methods doesn't show that they're right.", "quantities": [{"quantity": "segregation energy, in eV: the guest's lowest form at the boundary less its lowest in the bulk, so negative where it's bound", "methods_and_checks": ["r²SCAN relaxations, from a learned potential's search, with the other methods as single points on those structures, scaled to their own lattices. They're at 0 K, with one guest in a small periodic cell. A guest is kept to its named sort of site, in the bulk too, though it may prefer another. In our tests on 6 cases in conducting compounds, twice the area moved the lowest segregation energy by 0.03 eV on average (3% of the mean size, and at most 0.05 eV), and the change in the work of separation by 0.02 eV on average (2% of the mean size, and at most 0.03 eV). Harder searches on other potentials found a form over 0.05 eV lower, in the bulk or at the boundary, in 1 of 20 random cases, and on the faces in 1 of 20. The wider cells were of NiAl, RuAl and TiN, the searches were in those, ZrN and TaN, and neither had a silicide or an antisite. An added guest in a conducting compound has many forms. Too few measurements could be compared to pass or fail our segregation energies in conducting compounds. Against the only one, a loosely measured free energy in NiAl, r²SCAN bound the guest too strongly, by 438% of the measured size."], "members": [{"member": "H as an interstitial", "r²SCAN": -0.41, "PBEsol": -0.46, "RPBE": -0.4}, {"member": "B as an interstitial", "r²SCAN": -1.2, "PBEsol": -1.34, "RPBE": -1.15}, {"member": "C as an interstitial", "r²SCAN": -0.61, "PBEsol": -0.67, "RPBE": -0.63}, {"member": "N as an interstitial", "r²SCAN": -0.13, "PBEsol": -0.16, "RPBE": -0.13}, {"member": "O as an interstitial", "r²SCAN": -0.73, "PBEsol": -0.86, "RPBE": -0.88}, {"member": "F as an interstitial", "r²SCAN": -1.75, "PBEsol": -2.01, "RPBE": -1.83}], "agreement": {"margin": 0.05, "all methods": {"on_each_member's_sign": {"agree": 6, "disagree": 0}, "on_each_pair's_order": {"agree": 15, "disagree": 0}}, "PBEsol against r²SCAN": {"on_each_member's_sign": {"agree": 6, "disagree": 0}, "on_each_pair's_order": {"agree": 15, "disagree": 0}, "mean_difference": -0.112, "mean_absolute_difference_as_percent_of_the_mean_size": 13.9, "mean_absolute_difference_in_changes_between_members_as_percent_of_their_mean_size": 14.1}, "RPBE against r²SCAN": {"on_each_member's_sign": {"agree": 6, "disagree": 0}, "on_each_pair's_order": {"agree": 15, "disagree": 0}, "mean_difference": -0.0317, "mean_absolute_difference_as_percent_of_the_mean_size": 6.4, "mean_absolute_difference_in_changes_between_members_as_percent_of_their_mean_size": 12.2}}}, {"quantity": "change in the ideal work of separation, in eV for each guest, when the boundary is parted into two free faces, with the guest in its lowest form on or just under either face", "methods_and_checks": ["r²SCAN relaxations, from a learned potential's search, with the other methods as single points on those structures, scaled to their own lattices. They're at 0 K, with one guest in a small periodic cell. A guest is kept to its named sort of site, in the bulk too, though it may prefer another. In our tests on 6 cases in conducting compounds, twice the area moved the lowest segregation energy by 0.03 eV on average (3% of the mean size, and at most 0.05 eV), and the change in the work of separation by 0.02 eV on average (2% of the mean size, and at most 0.03 eV). Harder searches on other potentials found a form over 0.05 eV lower, in the bulk or at the boundary, in 1 of 20 random cases, and on the faces in 1 of 20. The wider cells were of NiAl, RuAl and TiN, the searches were in those, ZrN and TaN, and neither had a silicide or an antisite. An added guest in a conducting compound has many forms. Too few measurements could be compared to pass or fail our changes to cohesion in conducting compounds. r²SCAN had the right sign for 0 of 2 guests that mechanical tests find to strengthen NiAl's boundaries, or for 2 of 2 with the guest left where the cut finds it. No other compound was checked."], "members": [{"member": "H as an interstitial", "note": "In r²SCAN, on the faces, the cell without the guest is magnetic, which may be an artefact.", "r²SCAN": -0.74, "PBEsol": -0.73, "RPBE": -0.73}, {"member": "B as an interstitial", "note": "In r²SCAN, on the faces, the cell without the guest is magnetic, which may be an artefact.", "r²SCAN": -0.2, "PBEsol": -0.18, "RPBE": -0.21}, {"member": "C as an interstitial", "note": "In r²SCAN, on the faces, the cell without the guest is magnetic, which may be an artefact.", "r²SCAN": -0.59, "PBEsol": -0.54, "RPBE": -0.62}, {"member": "N as an interstitial", "note": "In r²SCAN, on the faces, the cell without the guest is magnetic, which may be an artefact.", "r²SCAN": -1.08, "PBEsol": -1.18, "RPBE": -1.29}, {"member": "O as an interstitial", "note": "In r²SCAN, on the faces, the cell without the guest is magnetic, which may be an artefact.", "r²SCAN": -1.82, "PBEsol": -1.75, "RPBE": -1.88}, {"member": "F as an interstitial", "note": "In r²SCAN, on the faces, the cell without the guest is magnetic, which may be an artefact.", "r²SCAN": -3.61, "PBEsol": -3.38, "RPBE": -3.65}], "agreement": {"margin": 0.05, "all methods": {"on_each_member's_sign": {"agree": 6, "disagree": 0}, "on_each_pair's_order": {"agree": 15, "disagree": 0}}, "PBEsol against r²SCAN": {"on_each_member's_sign": {"agree": 6, "disagree": 0}, "on_each_pair's_order": {"agree": 15, "disagree": 0}, "mean_difference": 0.0467, "mean_absolute_difference_as_percent_of_the_mean_size": 6.0, "mean_absolute_difference_in_changes_between_members_as_percent_of_their_mean_size": 8.8}, "RPBE against r²SCAN": {"on_each_member's_sign": {"agree": 6, "disagree": 0}, "on_each_pair's_order": {"agree": 15, "disagree": 0}, "mean_difference": -0.0567, "mean_absolute_difference_as_percent_of_the_mean_size": 4.5, "mean_absolute_difference_in_changes_between_members_as_percent_of_their_mean_size": 6.0}}}]}